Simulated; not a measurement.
{"formula": "GaAlSb2", "space_group": "I-42d", "property": "point defect", "of": {"defect": "interstitial Sb"}, "method": {"name": "r²SCAN+rVV10 supercell at one k-point, searched from several starting structures in PBEsol, corrected for its size, and set against HSE06's band edges", "program": "VASP 6.6.1, with our DFT code for the band edges and the permittivity, and pydefect 0.10.1 for the correction", "known_error": "This sort of defect wasn't checked systematically, but donors' levels deeper than 0.1 eV were 0.4 eV from measured ones on average, and anion vacancies' 0.6 eV; formation energies were 0.5 eV off for Schottky and Frenkel pairs, nearly all in halides, and a like calculation of neutral oxygen vacancies was 0.8 eV off."}, "notes": ["Charges from +1 to −3 were calculated, in a supercell of 48 atoms whose images lie 11.5 Å apart. There, at one mean-value k-point, away from Γ, VASP relaxed 17 defect structures with PBEsol, and then, with r²SCAN+rVV10, the best at each charge that the defect held. A relaxation stops, often at its first step in the second functional, once it is predicted to gain under 4 meV more in the first or 8 meV in the second, and that gain is counted. One that runs out of steps may have up to 50 meV left. The size correction (after Kumagai and Oba) uses a static permittivity of 13.4 to 13.5 by axis.", "The remaining notes are on the crystal's structure and ground state.", "Without spin–orbit coupling, a narrow gap in r²SCAN+rVV10 of a compound of Sb, Te, Hg or Tl can be too wide as well as too narrow.", "With spin–orbit coupling a gap in r²SCAN+rVV10 is usually too narrow, so it needn't be nearer the real one than the gap without."], "caution": "Some of these results are doubtful; see the notes after them.", "values": {"host_band_gap_eV": 1.42, "stable_charges": [1, 0, -1], "transition_levels": [{"charges": "+1/0", "above_valence_band_eV": 0.54, "below_conduction_band_eV": 0.88}, {"charges": "0/-1", "above_valence_band_eV": 0.58, "below_conduction_band_eV": 0.83}], "formation_energy_with_fermi_level_at_valence_band_top_eV": {"+1": 2.73, "0": 3.27, "-1": 3.86, "-2": 5.76, "-3": 6.95}, "formation_energy_with_fermi_level_in_mid_gap_eV": 3.15, "growth_for_these_energies": {"favours_the_defect": "most", "chemical_potentials_from_elements_at_0_K_eV": {"Sb": 0.0}, "in_equilibrium_with": ["elemental Sb"]}, "opposite_growth": {"chemical_potentials_from_elements_at_0_K_eV": {"Sb": -0.41}, "in_equilibrium_with": ["elemental Ga", "solid AlSb from the Materials Project"], "adds_to_formation_energy_eV": 0.41}, "unpaired_electrons": {"+1": 0, "0": 1, "-1": 0}, "capture_of_a_carrier": {"charge_before": 0, "captures": "electron", "zero_phonon_line_eV": 0.83, "relaxation_energy_eV": 0.12, "mean_phonon_energy_meV": 24, "huang_rhys_factor": 5.2, "classical_barrier_to_nonradiative_capture_eV": 1.0, "emission_peak_if_radiative_eV": 0.71, "emission_width_at_300_K_eV": 0.2}}, "structure": {"cell": {"a": 6.141, "c": 12.228}, "sites": [["Ga", "4a", 0, 0, 0], ["Al", "4b", 0, 0, 0.5], ["Sb", "8d", 0.2476, 0.25, 0.125]], "relaxed_in": "r²SCAN+rVV10", "starting_structure": "a calculated one from the Alexandria database"}, "ground_state": {"method": "r²SCAN+rVV10", "program": "our DFT code", "energy_above_hull_meV_per_atom": 3, "magnetic_order": "none"}, "notes_on_the_results": {"notes": ["Aligned by the mean electrostatic potential, HSE06's valence-band top lies 0.17 eV below r²SCAN+rVV10's, and its conduction-band bottom 0.16 eV above r²SCAN+rVV10's, whose gap is 1.08 eV with the supercell's settings. These values leave out spin–orbit coupling, which narrows the ground state's gap by 0.21 eV. Unless it is said below, a deep level stays put while those edges move, so its depth changes by that edge's shift.", "At a charge of −1, it has 1 Ga at 2.54 Å, 2 Al at 2.74 to 2.77 Å and 1 Sb at 2.85 Å, and one Sb atom has moved 1.5 Å away from it. At a charge of 0, with one unpaired electron and 54% of the atoms' spin on two Sb, it has 1 Ga at 2.57 Å, 1 Sb at 2.79 Å and 2 Al at 2.80 to 2.83 Å, and one Sb atom has moved 1.5 Å away from it. At a charge of +1, it has 1 Ga at 2.53 Å and 2 Sb at 2.79 Å, and one Ga atom has moved 1.1 Å away from it.", "At a charge of −3 it or the atoms near it can rearrange, but the best such structure that was found misses being stable by 0.26 eV where it comes nearest: it has 1 Ga at 2.72 Å, 2 Al at 2.74 to 2.77 Å and 2 Sb at 2.97 Å, and one Ga atom has moved 2.0 Å off its site.", "These energies put the crystal 3 meV per atom above its competing phases of other formulas, which is within the functional's error, so it is taken as level with them, which narrows the chemical potentials' range or fixes them.", "At a charge of 0 the defect can capture an electron from the conduction-band bottom, which frees 0.83 eV. The atoms then move, by 2.5 amu^½ Å in mass-weighted distance, and give 0.12 eV to phonons, so the emission peaks at 0.71 eV. By the forces that set off that motion, the phonons' mean energy is 24 meV, and so the Huang–Rhys factor is 5.2. That makes the band 0.13 eV wide at half its height in the cold, and 0.20 eV at 300 K. The two states' parabolas cross 1.0 eV up, which is the classical barrier to capture without light. Any error in HSE06's gap passes into these energies. Stiff modes rule the phonons' mean energy, so the Huang–Rhys factor is a lower bound. In our tests in GaN, this method's emission peaks were 0.15 to 0.9 eV too low.", "The charge 0 is stable by only 0.03 eV, which is within this method's error, so it may not be stable at all. Each charge's spin was chosen in PBEsol, at a k-point that splits degenerate levels, so a higher one may be the true one. Only its likeliest places were calculated, so a lower one may have been missed. Only the nearest neighbours are listed, so longer bonds may be left out."]}, "run_times": {"this_property": ["Our DFT code, r²SCAN single point, 2 runs (8 atoms): 7 s (36 k-points) and 7 s (200 k-points) on 4 vCPUs (AMD EPYC).", "Our DFT code, r²SCAN single point with band energies, 3 runs (8 atoms): from 7 s (75 k-points, bands at 4 k-points) to 10 s (36 k-points, bands at 49 k-points) on 4 vCPUs (AMD EPYC), summing to 25 s.", "Our DFT code, HSE06 single point with band energies (8 atoms, 75 k-points, bands at 5 k-points): 89 s on 16 vCPUs (AMD EPYC).", "Our DFT code, r²SCAN DFPT Γ-point phonons, permittivity and Born charges with their ground state (8 atoms, 5×5×5 k-mesh, 9×9×9 k-mesh for the density and further k-points of its own for the field's response): 80 s on 16 vCPUs (AMD EPYC).", "pydefect, finite-size charge corrections, 21 runs: 2 to 3 s each on 4 vCPUs, summing to 45 s.", "Its runs, timed or not, include those on the perfect crystal, and any on an element, but not those behind its hull of competing phases."]}}